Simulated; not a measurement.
{"material": "BePd on 4H-SiC(0001)", "family": "contacts to silicon carbide", "design": {"semiconductor": "4H-SiC", "face": "(0001)", "contact": "BePd"}, "name": "BePd on 4H-SiC(0001)", "semiconductor": "4H-SiC", "semiconductor_face": "(0001)", "contact": "BePd", "contact_structure": "relaxed from COD 9008808", "contact_space_group": "Pm-3m", "spin": "none, so any magnetic order is left out", "terminating_element": null, "segregated_element": null, "method": "Periodic cells of alternating semiconductor and contact, each with two interfaces and its own orientation of the contact, which takes the strain. The learned potential PET-MAD chose each cell's endings and arrangement. Our DFT code then relaxed all but the semiconductor's middle in r²SCAN (PAW, 480 eV). A barrier joins r²SCAN's Fermi level to the bulk's HSE06 band edges through the electrostatic potential in that middle, with spin–orbit coupling in the valence edge. It is the named face's, and the interface energy is the mean of that face's and the opposite one's. The interface energy is against the bulk semiconductor and the strained contact, whose strain energy is the learned potential's, at the chemical potentials given, which are in the middle of any range that is left free, and against the pure element for any added atoms. That with no reservoir has each cell at the potentials that favour it least, of those that the two crystals allow. A relaxation has settled once its forces are under 0.12 eV/Å and the next step promises under 0.03 eV, or once they are under 0.35 eV/Å and two steps have gained under 0.03 eV.", "check_against_measurements": {"summary": "This method failed its comparison with measurements on such contacts. Against 8 published barriers of cleanly laid or reacted contacts on bare 6H-SiC, it was 0.39 eV off (root mean square), and 0.18 eV too high on average. Seven more, on oxygen-covered 3C-SiC, were 0.71 eV too low. Over all 15, the difference between two contacts was 0.51 eV off, which is worse than the 0.41 eV of predicting none, and had the right sign in only 12 of 23 pairs that differ by 0.2 eV or more. Most compounds, and interface energies, are unchecked. The calculated gaps are 0.11 to 0.14 eV under the measured ones in Hara's thesis (Kyoto University). So these values are this method's, and aren't known to be a real contact's.", "properties": {}}, "notes": ["on this polar face the barrier is rough, as the potential's slope in the semiconductor's middle is followed in a straight line to the face", "every interface is clean and at 0 K; the search lets the outer 3 to 4 Å of each crystal mix, which for a reactive metal can take up most or all of the contact, as that may be only 11 Å thick", "the search is short and can miss the lowest arrangement, and the barriers have no image lowering or band bending", "the k-mesh is shifted to leave out the zone's centre, so states at a band's very edge aren't sampled; a negative barrier means that the Fermi level lies in the band, and its size is rough", "VASP supplied the band edges' small steps from the k-mesh to the true extrema, and the spin–orbit shift", "the search could add or remove outer atoms, so the element that meets the contact needn't be the one that usually ends this face"], "electron_barrier_eV": 1.64, "hole_barrier_eV": 1.49, "hse06_band_gap_eV": 3.14, "interface_energy_J_per_m2": 1.62, "interface_energy_with_no_reservoir_J_per_m2": 2.21, "values_are": "means over the cells", "cells_without_a_result": 0, "barrier_standard_error_eV": 0.14, "barrier_standard_error_is": "from the 0.27 eV by which such a contact's cells usually scatter", "chemical_potentials_against_the_elements_eV": {"Si": -0.36, "C": -0.36, "Be": -0.58, "Pd": -0.58}, "cells": [{"contact_face": "(100)", "contact_strains_percent": [-1.6, -5.3], "area_angstrom2": 73.7, "formula": "C72Be40Pd49Si81", "electron_barrier_eV": 1.83, "hole_barrier_eV": 1.31, "interface_energy_J_per_m2": 1.41, "rough_electron_barrier_at_the_opposite_face_eV": 1.25, "k_mesh": [6, 2, 1], "largest_force_eV_per_angstrom": 0.072, "relaxation_settled": true, "thickest_mixed_layer_angstrom": 0.0, "contact_atoms": 89, "contact_atoms_over_3.6_angstrom_from_the_semiconductors": 62, "structure_from_the_learned_potential": {"lattice_angstrom": [[0.0, 5.327, 0.0], [-13.841, -2.664, 0.0], [-1.418, 1.765, 35.885]], "species": ["Pd", "Pd", "Pd", "Pd", "Pd", "Pd", "Pd", "Pd", "Pd", "Pd", "Be", "Be", "Be", "Be", "Be", "Be", "Be", "Be", "Be", "Be", "Pd", "Pd", "Pd", "Pd", "Pd", "Pd", "Pd", "Pd", "Pd", "Si", "Si", "Si", "Si", "Si", "Si", "Si", "Si", "Si", "C", "C", "C", "C", "C", "C", "C", "C", "C", "Si", "Si", "Si", "Si", "Si", "Si", "Si", "Si", "Si", "C", "C", "C", "C", "C", "C", "C", "C", "C", "Si", "Si", "Si", "Si", "Si", "Si", "Si", "Si", "Si", "C", "C", "C", "C", "C", "C", "C", "C", "C", "Si", "Si", "Si", "Si", "Si", "Si", "Si", "Si", "Si", "C", "C", "C", "C", "C", "C", "C", "C", "C", "Si", "Si", "Si", "Si", "Si", "Si", "Si", "Si", "Si", "C", "C", "C", "C", "C", "C", "C", "C", "C", "Si", "Si", "Si", "Si", "Si", "Si", "Si", "Si", "Si", "C", "C", "C", "C", "C", "C", "C", "C", "C", "Si", "Si", "Si", "Si", "Si", "Si", "Si", "Si", "Si", "C", "C", "C", "C", "C", "C", "C", "C", "C", "Si", "Si", "Si", "Si", "Si", "Si", "Si", "Si", "Si", "C", "C", "C", "C", "C", "C", "C", "C", "C", "Si", "Si", "Si", "Si", "Si", "Si", "Si", "Si", "Si", "Pd", "Pd", "Pd", "Pd", "Pd", "Pd", "Pd", "Pd", "Pd", "Pd", "Be", "Be", "Be", "Be", "Be", "Be", "Be", "Be", "Be", "Be", "Pd", "Pd", "Pd", "Pd", "Pd", "Pd", "Pd", "Pd", "Pd", "Pd", "Be", "Be", "Be", "Be", "Be", "Be", "Be", "Be", "Be", "Be", "Pd", "Pd", "Pd", "Pd", "Pd", "Pd", "Pd", "Pd", "Pd", "Pd", "Be", "Be", "Be", "Be", "Be", "Be", "Be", "Be", "Be", "Be"], "cartesian_positions_angstrom": [[-2.689, 0.001, -14.455], [-10.9, 2.687, -14.36], [-13.708, 2.687, -14.362], [-8.078, 2.664, -14.452], [-5.436, 0.025, -14.47], [-5.333, 2.688, -14.466], [-8.15, 0.016, -14.367], [-2.618, 2.68, -14.365], [-13.693, 0.017, -14.071], [-10.916, 0.017, -14.063], [-6.67, 3.968, -13.092], [-4.102, 1.301, -13.092], [-9.405, -1.475, -13.035], [-1.362, 1.188, -13.036], [-9.325, 1.446, -12.98], [-1.443, 4.11, -12.981], [-12.308, 1.564, -12.964], [-4.076, 4.092, -12.928], [-6.693, 1.425, -12.924], [-12.308, -1.465, -12.784], [-10.558, 2.504, -11.361], [-0.211, 5.168, -11.361], [-5.735, -0.171, -11.354], [-2.974, 0.374, -11.357], [-5.029, 2.493, -11.353], [-7.792, 3.038, -11.357], [-1.178, 2.496, -11.2], [-9.586, -0.167, -11.196], [-12.302, 0.326, -11.133], [-3.099, 2.138, -9.783], [-7.667, -0.525, -9.781], [-4.239, 4.25, -9.77], [-6.525, 1.586, -9.769], [-1.8, 4.283, -9.746], [-8.965, 1.621, -9.746], [-13.528, -1.103, -9.67], [-11.078, -1.103, -9.669], [-12.305, 2.141, -9.66], [-3.078, 1.78, -7.908], [-4.6, 4.437, -7.909], [-7.688, -0.883, -7.906], [-6.166, 1.774, -7.908], [-1.534, 4.435, -7.877], [-9.232, 1.772, -7.878], [-13.839, -0.897, -7.831], [-10.767, -0.897, -7.83], [-12.304, 1.776, -7.819], [-4.619, 0.889, -7.293], [-6.147, 3.552, -7.293], [-1.548, 0.885, -7.259], [-9.216, 3.549, -7.258], [-13.844, 0.884, -7.236], [-10.762, 0.884, -7.236], [-3.076, 3.548, -7.226], [-7.69, 0.885, -7.225], [-12.303, -1.779, -7.167], [-1.545, 0.886, -5.363], [-12.304, -1.775, -5.305], [-13.845, 0.888, -5.348], [-9.22, -1.778, -5.362], [-10.762, 0.888, -5.347], [-6.149, 3.552, -5.384], [-7.689, 0.886, -5.345], [-3.076, 3.549, -5.346], [-4.616, 0.888, -5.384], [-13.85, -0.888, -4.712], [-10.757, -0.888, -4.712], [-12.304, 1.77, -4.71], [-7.684, -0.892, -4.724], [-9.225, 1.776, -4.718], [-4.616, 4.441, -4.73], [-6.149, 1.777, -4.73], [-1.54, 4.44, -4.717], [-3.081, 1.771, -4.725], [-13.841, -0.888, -2.836], [-10.765, -0.888, -2.836], [-12.303, 1.776, -2.836], [-7.69, -0.888, -2.836], [-9.227, 1.776, -2.836], [-4.614, 4.44, -2.836], [-6.152, 1.776, -2.836], [-1.538, 4.44, -2.836], [-3.076, 1.776, -2.836], [-12.303, 0.0, -2.205], [-9.227, 0.0, -2.205], [-10.765, 2.664, -2.205], [-6.152, 0.0, -2.205], [-7.69, 2.664, -2.205], [-3.076, 0.0, -2.205], [-4.614, 2.664, -2.205], [0.0, 0.0, -2.205], [-1.538, 2.664, -2.205], [-12.303, 0.0, -0.312], [-9.227, 0.0, -0.312], [-10.765, 2.664, -0.312], [-6.152, 0.0, -0.312], [-7.69, 2.664, -0.312], [-3.076, 0.0, -0.312], [-4.614, 2.664, -0.312], [0.0, 0.0, -0.312], [-1.538, 2.664, -0.312], [-13.841, -0.888, 0.312], [-10.765, -0.888, 0.312], [-12.303, 1.776, 0.312], [-7.69, -0.888, 0.312], [-9.227, 1.776, 0.312], [-4.614, 4.44, 0.312], [-6.152, 1.776, 0.312], [-1.538, 4.44, 0.312], [-3.076, 1.776, 0.312], [-13.841, -0.888, 2.199], [-10.765, -0.888, 2.199], [-12.303, 1.776, 2.199], [-7.69, -0.888, 2.199], [-9.227, 1.776, 2.199], [-4.614, 4.44, 2.199], [-6.152, 1.776, 2.199], [-1.538, 4.44, 2.199], [-3.076, 1.776, 2.199], [-1.538, 0.888, 2.83], [-12.303, -1.776, 2.83], [-13.841, 0.888, 2.83], [-9.227, -1.776, 2.83], [-10.765, 0.888, 2.83], [-6.152, 3.552, 2.83], [-7.69, 0.888, 2.83], [-3.076, 3.552, 2.83], [-4.614, 0.888, 2.83], [-1.538, 0.89, 4.727], [-12.302, -1.774, 4.726], [-13.841, 0.89, 4.725], [-9.226, -1.775, 4.727], [-10.764, 0.89, 4.725], [-6.151, 3.552, 4.728], [-7.688, 0.889, 4.727], [-3.076, 3.554, 4.727], [-4.613, 0.889, 4.728], [-13.841, -0.886, 5.347], [-10.764, -0.886, 5.348], [-12.302, 1.776, 5.346], [-7.689, -0.887, 5.351], [-9.226, 1.776, 5.35], [-4.614, 4.44, 5.352], [-6.151, 1.776, 5.352], [-1.538, 4.44, 5.348], [-3.076, 1.778, 5.35], [-12.302, 1.777, 7.236], [-1.537, 4.441, 7.239], [-9.227, 1.776, 7.242], [-13.841, -0.884, 7.239], [-10.764, -0.883, 7.241], [-3.076, 1.78, 7.244], [-4.612, 4.44, 7.246], [-7.687, -0.885, 7.245], [-6.152, 1.777, 7.246], [-10.766, 2.668, 7.861], [-13.839, 2.667, 7.859], [-3.074, 0.004, 7.867], [-7.692, 2.666, 7.87], [-12.302, 0.001, 7.867], [-9.226, 0.0, 7.872], [-1.537, 2.665, 7.869], [-6.15, 0.001, 7.874], [-4.615, 2.664, 7.875], [-13.838, 2.666, 9.756], [-10.772, 2.666, 9.759], [-3.066, 0.001, 9.769], [-7.701, 2.664, 9.774], [-6.144, -0.002, 9.783], [-12.302, -0.001, 9.777], [-9.224, -0.002, 9.782], [-1.542, 2.661, 9.78], [-4.622, 2.661, 9.786], [-12.305, 1.782, 10.4], [-9.242, 1.78, 10.409], [-1.527, 4.445, 10.404], [-4.599, 4.44, 10.422], [-6.167, 1.774, 10.428], [-7.685, -0.896, 10.441], [-3.078, 1.765, 10.442], [-10.766, -0.903, 10.444], [-13.838, -0.903, 10.44], [-12.345, -0.894, 12.586], [-1.232, 1.775, 12.62], [-9.616, -0.889, 12.65], [-3.965, 1.778, 12.716], [-6.874, -0.887, 12.737], [-6.73, 1.777, 12.77], [-4.098, 4.443, 12.776], [-9.53, 1.775, 12.785], [-1.3, 4.439, 12.785], [-12.336, 1.772, 12.787], [-13.723, -2.153, 14.09], [-10.964, 3.167, 14.1], [-13.724, 0.394, 14.099], [-10.963, 0.4, 14.108], [-2.64, 0.485, 14.129], [-2.642, 3.085, 14.134], [-8.194, 3.137, 14.142], [-8.192, 0.43, 14.146], [-5.412, 0.456, 14.158], [-5.412, 3.113, 14.158], [-12.349, 1.784, 15.607], [-12.346, -0.88, 15.641], [-1.245, 4.448, 15.616], [-9.6, 1.784, 15.624], [-1.26, 1.784, 15.649], [-9.579, -0.88, 15.641], [-4.002, 4.448, 15.638], [-6.82, 1.784, 15.638], [-6.788, -0.88, 15.64], [-4.03, 1.784, 15.652], [-2.601, 0.459, 17.104], [-5.391, 0.453, 17.086], [-8.22, 0.45, 17.081], [-11.0, 0.443, 17.096], [-13.718, 0.44, 17.107], [-2.601, 3.108, 17.103], [-5.391, 3.113, 17.085], [-8.22, 3.116, 17.082], [-11.0, 3.123, 17.098], [-13.718, -2.2, 17.109], [-4.008, 1.781, 18.563], [-6.809, 1.781, 18.509], [-9.608, 1.779, 18.534], [-12.357, 1.782, 18.573], [-1.243, 4.446, 18.576], [-3.997, 4.443, 18.538], [-6.799, -0.883, 18.512], [-9.598, -0.883, 18.565], [-12.354, -0.881, 18.647], [-1.248, 1.783, 18.645], [-2.604, 0.394, 20.079], [-5.417, 0.434, 19.95], [-8.194, 0.463, 19.951], [-10.996, 0.512, 20.087], [-13.719, 0.543, 20.16], [-2.607, 3.175, 20.085], [-5.413, 3.127, 19.95], [-8.189, 3.098, 19.95], [-11.0, 3.058, 20.081], [-13.719, -2.306, 20.156]]}, "structure_relaxed_in_r2scan": {"lattice_angstrom": [[0.0, 5.327, 0.0], [-13.841, -2.664, 0.0], [-1.418, 1.763, 35.912]], "species": ["Pd", "Pd", "Pd", "Pd", "Pd", "Pd", "Pd", "Pd", "Pd", "Pd", "Be", "Be", "Be", "Be", "Be", "Be", "Be", "Be", "Be", "Be", "Pd", "Pd", "Pd", "Pd", "Pd", "Pd", "Pd", "Pd", "Pd", "Si", "Si", "Si", "Si", "Si", "Si", "Si", "Si", "Si", "C", "C", "C", "C", "C", "C", "C", "C", "C", "Si", "Si", "Si", "Si", "Si", "Si", "Si", "Si", "Si", "C", "C", "C", "C", "C", "C", "C", "C", "C", "Si", "Si", "Si", "Si", "Si", "Si", "Si", "Si", "Si", "C", "C", "C", "C", "C", "C", "C", "C", "C", "Si", "Si", "Si", "Si", "Si", "Si", "Si", "Si", "Si", "C", "C", "C", "C", "C", "C", "C", "C", "C", "Si", "Si", "Si", "Si", "Si", "Si", "Si", "Si", "Si", "C", "C", "C", "C", "C", "C", "C", "C", "C", "Si", "Si", "Si", "Si", "Si", "Si", "Si", "Si", "Si", "C", "C", "C", "C", "C", "C", "C", "C", "C", "Si", "Si", "Si", "Si", "Si", "Si", "Si", "Si", "Si", "C", "C", "C", "C", "C", "C", "C", "C", "C", "Si", "Si", "Si", "Si", "Si", "Si", "Si", "Si", "Si", "C", "C", "C", "C", "C", "C", "C", "C", "C", "Si", "Si", "Si", "Si", "Si", "Si", "Si", "Si", "Si", "Pd", "Pd", "Pd", "Pd", "Pd", "Pd", "Pd", "Pd", "Pd", "Pd", "Be", "Be", "Be", "Be", "Be", "Be", "Be", "Be", "Be", "Be", "Pd", "Pd", "Pd", "Pd", "Pd", "Pd", "Pd", "Pd", "Pd", "Pd", "Be", "Be", "Be", "Be", "Be", "Be", "Be", "Be", "Be", "Be", "Pd", "Pd", "Pd", "Pd", "Pd", "Pd", "Pd", "Pd", "Pd", "Pd", "Be", "Be", "Be", "Be", "Be", "Be", "Be", "Be", "Be", "Be"], "cartesian_positions_angstrom": [[-2.687, 0.004, -14.496], [-10.902, 2.698, -14.384], [-13.708, 2.698, -14.38], [-8.083, 2.672, -14.494], [-5.428, 0.033, -14.47], [-5.342, 2.697, -14.467], [-8.146, 0.026, -14.418], [-2.624, 2.686, -14.425], [-13.7, 0.03, -14.041], [-10.908, 0.03, -14.057], [-6.693, 3.982, -13.101], [-4.077, 1.31, -13.101], [-9.389, -1.483, -13.04], [-1.386, 1.181, -13.041], [-9.305, 1.457, -12.969], [-1.469, 4.118, -12.97], [-12.299, 1.593, -12.952], [-4.06, 4.093, -12.91], [-6.711, 1.425, -12.908], [-12.299, -1.461, -12.748], [-10.537, 2.504, -11.335], [-0.229, 5.167, -11.339], [-5.727, -0.173, -11.358], [-2.975, 0.378, -11.349], [-5.036, 2.491, -11.354], [-7.79, 3.043, -11.35], [-1.162, 2.498, -11.212], [-9.603, -0.164, -11.213], [-12.304, 0.345, -11.135], [-3.086, 2.146, -9.773], [-7.679, -0.516, -9.774], [-4.238, 4.245, -9.761], [-6.527, 1.581, -9.761], [-1.815, 4.272, -9.74], [-8.949, 1.61, -9.739], [-13.512, -1.091, -9.666], [-11.095, -1.091, -9.668], [-12.305, 2.157, -9.658], [-3.078, 1.781, -7.901], [-4.601, 4.432, -7.9], [-7.688, -0.883, -7.902], [-6.166, 1.769, -7.9], [-1.538, 4.432, -7.875], [-9.228, 1.769, -7.875], [-13.837, -0.901, -7.83], [-10.77, -0.901, -7.831], [-12.303, 1.775, -7.823], [-4.617, 0.886, -7.293], [-6.149, 3.549, -7.293], [-1.547, 0.883, -7.262], [-9.218, 3.547, -7.262], [-13.844, 0.882, -7.245], [-10.762, 0.882, -7.245], [-3.077, 3.547, -7.216], [-7.689, 0.883, -7.216], [-12.303, -1.784, -7.164], [-1.544, 0.884, -5.358], [-12.304, -1.776, -5.303], [-13.845, 0.887, -5.347], [-9.221, -1.779, -5.358], [-10.762, 0.886, -5.347], [-6.15, 3.549, -5.376], [-7.689, 0.884, -5.336], [-3.077, 3.547, -5.337], [-4.615, 0.886, -5.377], [-13.85, -0.888, -4.717], [-10.757, -0.888, -4.717], [-12.303, 1.769, -4.715], [-7.685, -0.895, -4.727], [-9.226, 1.776, -4.722], [-4.618, 4.44, -4.732], [-6.147, 1.776, -4.732], [-1.539, 4.439, -4.722], [-3.08, 1.769, -4.727], [-13.841, -0.888, -2.836], [-10.765, -0.888, -2.836], [-12.303, 1.776, -2.836], [-7.69, -0.888, -2.836], [-9.227, 1.776, -2.836], [-4.614, 4.44, -2.836], [-6.152, 1.776, -2.836], [-1.538, 4.44, -2.836], [-3.076, 1.776, -2.836], [-12.303, 0.0, -2.205], [-9.227, 0.0, -2.205], [-10.765, 2.664, -2.205], [-6.152, 0.0, -2.205], [-7.69, 2.664, -2.205], [-3.076, 0.0, -2.205], [-4.614, 2.664, -2.205], [0.0, 0.0, -2.205], [-1.538, 2.664, -2.205], [-12.303, 0.0, -0.312], [-9.227, 0.0, -0.312], [-10.765, 2.664, -0.312], [-6.152, 0.0, -0.312], [-7.69, 2.664, -0.312], [-3.076, 0.0, -0.312], [-4.614, 2.664, -0.312], [0.0, 0.0, -0.312], [-1.538, 2.664, -0.312], [-13.841, -0.888, 0.312], [-10.765, -0.888, 0.312], [-12.303, 1.776, 0.312], [-7.69, -0.888, 0.312], [-9.227, 1.776, 0.312], [-4.614, 4.44, 0.312], [-6.152, 1.776, 0.312], [-1.538, 4.44, 0.312], [-3.076, 1.776, 0.312], [-13.841, -0.888, 2.199], [-10.765, -0.888, 2.199], [-12.303, 1.776, 2.199], [-7.69, -0.888, 2.199], [-9.227, 1.776, 2.199], [-4.614, 4.44, 2.199], [-6.152, 1.776, 2.199], [-1.538, 4.44, 2.199], [-3.076, 1.776, 2.199], [-1.538, 0.888, 2.83], [-12.303, -1.776, 2.83], [-13.841, 0.888, 2.83], [-9.227, -1.776, 2.83], [-10.765, 0.888, 2.83], [-6.152, 3.552, 2.83], [-7.69, 0.888, 2.83], [-3.076, 3.552, 2.83], [-4.614, 0.888, 2.83], [-1.538, 0.888, 4.723], [-12.302, -1.775, 4.723], [-13.841, 0.888, 4.72], [-9.227, -1.776, 4.723], [-10.764, 0.888, 4.721], [-6.152, 3.552, 4.723], [-7.688, 0.888, 4.722], [-3.076, 3.551, 4.721], [-4.613, 0.888, 4.723], [-13.841, -0.887, 5.351], [-10.764, -0.887, 5.352], [-12.302, 1.774, 5.349], [-7.689, -0.887, 5.353], [-9.226, 1.774, 5.352], [-4.614, 4.439, 5.352], [-6.151, 1.776, 5.353], [-1.538, 4.438, 5.35], [-3.076, 1.776, 5.353], [-12.303, 1.773, 7.233], [-1.537, 4.437, 7.235], [-9.227, 1.773, 7.237], [-13.841, -0.888, 7.237], [-10.764, -0.888, 7.239], [-3.077, 1.776, 7.239], [-4.613, 4.438, 7.238], [-7.689, -0.887, 7.239], [-6.152, 1.777, 7.238], [-10.765, 2.662, 7.867], [-13.84, 2.662, 7.867], [-3.074, -0.001, 7.871], [-7.691, 2.664, 7.873], [-12.303, -0.002, 7.873], [-9.226, -0.002, 7.878], [-1.539, 2.661, 7.874], [-6.15, 0.001, 7.875], [-4.615, 2.664, 7.879], [-13.838, 2.664, 9.754], [-10.768, 2.664, 9.754], [-3.07, 0.002, 9.761], [-7.697, 2.667, 9.764], [-6.144, 0.005, 9.77], [-12.302, 0.003, 9.776], [-9.222, 0.003, 9.784], [-1.542, 2.666, 9.776], [-4.622, 2.668, 9.78], [-12.303, 1.786, 10.41], [-9.233, 1.785, 10.42], [-1.534, 4.448, 10.414], [-4.608, 4.445, 10.429], [-6.161, 1.777, 10.43], [-7.681, -0.894, 10.434], [-3.079, 1.766, 10.434], [-10.766, -0.904, 10.435], [-13.842, -0.904, 10.433], [-12.344, -0.896, 12.58], [-1.226, 1.772, 12.614], [-9.62, -0.893, 12.639], [-3.962, 1.772, 12.7], [-6.876, -0.893, 12.714], [-6.732, 1.771, 12.755], [-4.097, 4.441, 12.763], [-9.53, 1.775, 12.78], [-1.298, 4.435, 12.776], [-12.334, 1.768, 12.781], [-13.721, -2.14, 14.068], [-10.968, 3.181, 14.075], [-13.724, 0.383, 14.086], [-10.954, 0.391, 14.096], [-2.635, 0.495, 14.098], [-2.652, 3.08, 14.111], [-8.19, 3.144, 14.111], [-8.19, 0.421, 14.123], [-5.414, 0.454, 14.125], [-5.413, 3.111, 14.128], [-12.349, 1.788, 15.601], [-12.344, -0.874, 15.648], [-1.248, 4.452, 15.605], [-9.595, 1.789, 15.622], [-1.262, 1.79, 15.65], [-9.577, -0.88, 15.645], [-4.007, 4.454, 15.634], [-6.816, 1.787, 15.636], [-6.791, -0.878, 15.638], [-4.032, 1.786, 15.649], [-2.602, 0.448, 17.096], [-5.396, 0.454, 17.082], [-8.223, 0.458, 17.073], [-10.989, 0.461, 17.092], [-13.72, 0.46, 17.103], [-2.612, 3.123, 17.097], [-5.386, 3.119, 17.077], [-8.214, 3.112, 17.078], [-10.999, 3.108, 17.094], [-13.721, -2.213, 17.096], [-3.994, 1.784, 18.558], [-6.792, 1.784, 18.514], [-9.594, 1.788, 18.538], [-12.358, 1.784, 18.569], [-1.248, 4.447, 18.572], [-4.014, 4.452, 18.539], [-6.817, -0.88, 18.515], [-9.608, -0.879, 18.56], [-12.358, -0.877, 18.622], [-1.241, 1.785, 18.623], [-2.576, 0.387, 20.092], [-5.429, 0.433, 19.966], [-8.189, 0.471, 19.96], [-11.014, 0.527, 20.093], [-13.724, 0.562, 20.188], [-2.586, 3.189, 20.093], [-5.416, 3.133, 19.957], [-8.181, 3.097, 19.967], [-11.026, 3.051, 20.09], [-13.726, -2.315, 20.17]]}}, {"contact_face": "(110)", "contact_strains_percent": [3.1, -5.3], "area_angstrom2": 65.5, "formula": "C72Be37Pd42Si81", "electron_barrier_eV": 1.78, "hole_barrier_eV": 1.36, "interface_energy_J_per_m2": 1.64, "rough_electron_barrier_at_the_opposite_face_eV": 1.14, "k_mesh": [6, 2, 1], "largest_force_eV_per_angstrom": 0.109, "relaxation_settled": true, "thickest_mixed_layer_angstrom": 0.0, "contact_atoms": 79, "contact_atoms_over_3.6_angstrom_from_the_semiconductors": 55, "structure_from_the_learned_potential": {"lattice_angstrom": [[0.0, 5.327, 0.0], [-12.303, 0.0, 0.0], [2.361, 1.507, 38.769]], "species": ["Be", "Be", "Be", "Be", "Be", "Pd", "Be", "Pd", "Pd", "Pd", "Pd", "Pd", "Be", "Be", "Pd", "Pd", "Pd", "Pd", "Pd", "Pd", "Si", "Si", "Si", "Si", "Si", "Si", "Si", "Si", "C", "C", "C", "C", "C", "C", "C", "C", "Si", "Si", "Si", "Si", "Si", "Si", "Si", "Si", "C", "C", "C", "C", "C", "C", "C", "C", "Si", "Si", "Si", "Si", "Si", "Si", "Si", "Si", "C", "C", "C", "C", "C", "C", "C", "C", "Si", "Si", "Si", "Si", "Si", "Si", "Si", "Si", "C", "C", "C", "C", "C", "C", "C", "C", "Si", "Si", "Si", "Si", "Si", "Si", "Si", "Si", "C", "C", "C", "C", "C", "C", "C", "C", "Si", "Si", "Si", "Si", "Si", "Si", "Si", "Si", "C", "C", "C", "C", "C", "C", "C", "C", "Si", "Si", "Si", "Si", "Si", "Si", "Si", "Si", "C", "C", "C", "C", "C", "C", "C", "C", "Si", "Si", "Si", "Si", "Si", "Si", "Si", "Si", "C", "C", "C", "C", "C", "C", "C", "C", "Si", "Si", "Si", "Si", "Si", "Si", "Si", "Si", "C", "C", "C", "C", "C", "C", "C", "C", "Si", "Si", "Si", "Si", "Si", "Si", "Si", "Si", "Si", "Pd", "Be", "Be", "Be", "Pd", "Pd", "Pd", "Pd", "Be", "Be", "Pd", "Pd", "Pd", "Pd", "Pd", "Pd", "Pd", "Be", "Be", "Be", "Be", "Be", "Be", "Pd", "Be", "Pd", "Be", "Pd", "Be", "Pd", "Be", "Pd", "Be", "Pd", "Be", "Pd", "Be", "Pd", "Be", "Pd", "Be", "Pd", "Be", "Pd", "Be", "Pd", "Be", "Pd", "Be", "Pd", "Be", "Pd", "Be", "Pd", "Be", "Pd", "Be", "Pd", "Be"], "cartesian_positions_angstrom": [[-12.039, 4.044, -16.074], [-7.994, 1.425, -15.96], [-3.834, 1.245, -15.944], [-3.792, 3.905, -15.89], [-7.916, 4.011, -15.868], [-10.145, 2.614, -15.989], [-12.049, 1.312, -15.889], [-1.701, 2.664, -15.917], [-5.939, 5.329, -15.856], [-9.925, 5.274, -15.902], [-1.772, 5.337, -15.701], [-5.817, 2.653, -15.643], [-2.165, 3.898, -13.9], [-6.623, 3.986, -13.856], [-12.216, 3.626, -13.795], [-7.89, 0.621, -13.768], [-3.34, 1.9, -13.757], [-8.851, 3.301, -13.763], [-4.388, 4.549, -13.673], [-10.971, 1.028, -13.619], [-1.388, 2.323, -12.314], [-6.001, 0.355, -12.284], [-9.49, 5.117, -12.285], [-4.98, 2.64, -12.256], [-2.752, 0.135, -12.235], [-0.321, 0.097, -12.237], [-7.365, 2.445, -12.226], [-10.652, 2.835, -12.216], [-1.529, 2.658, -10.42], [-9.245, 5.303, -10.416], [-6.143, 0.019, -10.404], [-4.632, 2.691, -10.384], [-3.066, 0.022, -10.38], [-7.679, 2.627, -10.378], [-0.012, 5.308, -10.368], [-10.768, 2.652, -10.363], [-7.683, 4.429, -9.808], [-3.081, 1.799, -9.78], [-4.612, 4.459, -9.777], [-9.224, 1.751, -9.773], [-1.543, 4.427, -9.758], [-0.008, 1.761, -9.753], [-10.78, 4.431, -9.744], [-6.141, 1.775, -9.71], [-7.688, 4.436, -7.907], [-3.078, 1.782, -7.888], [-4.612, 4.448, -7.885], [-9.228, 1.764, -7.887], [-12.305, 1.772, -7.874], [-1.543, 4.429, -7.874], [-10.77, 4.436, -7.868], [-6.149, 1.774, -7.848], [-9.224, 3.547, -7.251], [-1.543, 0.884, -7.244], [-6.15, 3.557, -7.242], [-3.08, 3.551, -7.239], [-7.69, 0.879, -7.24], [-10.767, 0.885, -7.236], [-4.607, 0.889, -7.233], [-0.005, 3.546, -7.233], [-12.304, 3.55, -5.347], [-1.539, 0.887, -5.353], [-9.224, 3.549, -5.358], [-10.764, 0.886, -5.349], [-6.153, 3.554, -5.352], [-7.691, 0.884, -5.352], [-3.077, 3.551, -5.35], [-4.61, 0.887, -5.347], [-10.764, 4.436, -4.724], [-12.304, 1.774, -4.722], [-7.69, 4.438, -4.722], [-9.227, 1.774, -4.723], [-4.614, 4.439, -4.721], [-6.152, 1.775, -4.725], [-1.539, 4.439, -4.722], [-3.075, 1.775, -4.721], [-10.765, 4.44, -2.836], [-12.303, 1.776, -2.836], [-7.69, 4.44, -2.836], [-9.227, 1.776, -2.836], [-4.614, 4.44, -2.836], [-6.152, 1.776, -2.836], [-1.538, 4.44, -2.836], [-3.076, 1.776, -2.836], [-9.227, 5.327, -2.205], [-10.765, 2.664, -2.205], [-6.152, 5.327, -2.205], [-7.69, 2.664, -2.205], [-3.076, 5.327, -2.205], [-4.614, 2.664, -2.205], [0.0, 0.0, -2.205], [-1.538, 2.664, -2.205], [-9.227, 5.327, -0.312], [-10.765, 2.664, -0.312], [-6.152, 5.327, -0.312], [-7.69, 2.664, -0.312], [-3.076, 5.327, -0.312], [-4.614, 2.664, -0.312], [0.0, 0.0, -0.312], [-1.538, 2.664, -0.312], [-10.765, 4.44, 0.312], [-12.303, 1.776, 0.312], [-7.69, 4.44, 0.312], [-9.227, 1.776, 0.312], [-4.614, 4.44, 0.312], [-6.152, 1.776, 0.312], [-1.538, 4.44, 0.312], [-3.076, 1.776, 0.312], [-10.765, 4.44, 2.199], [-12.303, 1.776, 2.199], [-7.69, 4.44, 2.199], [-9.227, 1.776, 2.199], [-4.614, 4.44, 2.199], [-6.152, 1.776, 2.199], [-1.538, 4.44, 2.199], [-3.076, 1.776, 2.199], [-12.303, 3.552, 2.83], [-1.538, 0.888, 2.83], [-9.227, 3.552, 2.83], [-10.765, 0.888, 2.83], [-6.152, 3.552, 2.83], [-7.69, 0.888, 2.83], [-3.076, 3.552, 2.83], [-4.614, 0.888, 2.83], [-12.305, 3.552, 4.726], [-1.537, 0.888, 4.724], [-9.228, 3.554, 4.724], [-10.762, 0.889, 4.727], [-6.15, 3.554, 4.725], [-7.689, 0.891, 4.728], [-3.072, 3.552, 4.727], [-4.616, 0.89, 4.727], [-10.768, 4.44, 5.348], [-12.302, 1.774, 5.348], [-7.689, 4.439, 5.347], [-9.226, 1.782, 5.352], [-4.61, 4.439, 5.348], [-6.153, 1.782, 5.354], [-1.538, 4.443, 5.354], [-3.076, 1.774, 5.349], [-4.608, 4.438, 7.238], [-7.688, 4.438, 7.236], [-10.771, 4.438, 7.237], [-3.075, 1.77, 7.239], [-12.303, 1.77, 7.237], [-9.227, 1.787, 7.246], [-6.151, 1.788, 7.248], [-1.538, 4.445, 7.248], [-9.231, 5.332, 7.847], [-6.146, 5.332, 7.849], [-1.537, 2.664, 7.851], [-4.602, 2.664, 7.876], [-10.776, 2.663, 7.874], [-3.079, 5.326, 7.886], [-12.3, 5.326, 7.884], [-7.689, 2.67, 7.892], [-6.142, 0.011, 9.723], [-9.238, 0.012, 9.72], [-1.539, 2.661, 9.727], [-4.585, 2.657, 9.782], [-10.795, 2.656, 9.779], [-12.294, 5.314, 9.805], [-3.088, 5.312, 9.806], [-7.69, 2.68, 9.84], [-7.69, 4.504, 10.377], [-6.12, 1.77, 10.422], [-9.259, 1.77, 10.419], [-10.732, 4.429, 10.422], [-4.648, 4.428, 10.43], [-3.032, 1.763, 10.438], [-0.045, 1.764, 10.437], [-1.538, 4.42, 10.438], [-7.69, 0.068, 12.615], [-1.541, 1.562, 12.598], [-7.693, 2.817, 12.79], [-3.533, 0.226, 12.809], [-11.848, 0.222, 12.795], [-5.422, 4.202, 12.758], [-9.957, 4.198, 12.75], [-5.722, 1.546, 12.798], [-9.663, 1.543, 12.792], [-3.553, 2.809, 12.836], [-11.827, 2.809, 12.827], [-1.541, 4.222, 12.834], [-7.675, 4.162, 14.736], [-11.772, 1.506, 14.823], [-3.592, 1.507, 14.835], [-3.528, 4.17, 14.913], [-11.834, 4.17, 14.897], [-7.674, 1.493, 14.898], [-1.531, 0.24, 14.77], [-1.53, 2.8, 14.777], [-5.614, 2.861, 14.818], [-9.746, 2.858, 14.804], [-5.596, 0.158, 14.843], [-9.763, 0.16, 14.821], [-9.721, 1.502, 16.836], [-11.768, 2.831, 16.871], [-5.612, 1.505, 16.85], [-7.667, 2.841, 16.837], [-1.518, 1.504, 16.827], [-3.566, 2.832, 16.898], [-9.71, 4.167, 16.814], [-11.77, 0.178, 16.871], [-5.619, 4.166, 16.848], [-7.663, 0.15, 16.848], [-1.52, 4.168, 16.876], [-3.568, 0.178, 16.894], [-7.64, 1.502, 18.862], [-9.709, 2.835, 18.795], [-3.549, 1.501, 18.89], [-5.599, 2.843, 18.86], [-11.768, 1.501, 18.884], [-1.508, 2.823, 18.854], [-7.657, 4.163, 18.85], [-9.706, 0.181, 18.82], [-3.55, 4.169, 18.92], [-5.604, 0.175, 18.843], [-11.766, 4.166, 18.866], [-1.506, 0.164, 18.85], [-5.558, 1.509, 20.852], [-7.617, 2.8, 20.896], [-1.509, 1.469, 20.881], [-3.542, 2.87, 20.994], [-9.698, 1.531, 20.831], [-11.768, 2.796, 20.943], [-5.585, 4.188, 20.879], [-7.655, 0.175, 20.886], [-1.477, 4.139, 20.878], [-3.527, 0.116, 21.044], [-9.728, 4.17, 20.775], [-11.741, 0.216, 20.978]]}, "structure_relaxed_in_r2scan": {"lattice_angstrom": [[0.0, 5.327, 0.0], [-12.303, 0.0, 0.0], [2.343, 1.493, 38.75]], "species": ["Be", "Be", "Be", "Be", "Be", "Pd", "Be", "Pd", "Pd", "Pd", "Pd", "Pd", "Be", "Be", "Pd", "Pd", "Pd", "Pd", "Pd", "Pd", "Si", "Si", "Si", "Si", "Si", "Si", "Si", "Si", "C", "C", "C", "C", "C", "C", "C", "C", "Si", "Si", "Si", "Si", "Si", "Si", "Si", "Si", "C", "C", "C", "C", "C", "C", "C", "C", "Si", "Si", "Si", "Si", "Si", "Si", "Si", "Si", "C", "C", "C", "C", "C", "C", "C", "C", "Si", "Si", "Si", "Si", "Si", "Si", "Si", "Si", "C", "C", "C", "C", "C", "C", "C", "C", "Si", "Si", "Si", "Si", "Si", "Si", "Si", "Si", "C", "C", "C", "C", "C", "C", "C", "C", "Si", "Si", "Si", "Si", "Si", "Si", "Si", "Si", "C", "C", "C", "C", "C", "C", "C", "C", "Si", "Si", "Si", "Si", "Si", "Si", "Si", "Si", "C", "C", "C", "C", "C", "C", "C", "C", "Si", "Si", "Si", "Si", "Si", "Si", "Si", "Si", "C", "C", "C", "C", "C", "C", "C", "C", "Si", "Si", "Si", "Si", "Si", "Si", "Si", "Si", "C", "C", "C", "C", "C", "C", "C", "C", "Si", "Si", "Si", "Si", "Si", "Si", "Si", "Si", "Si", "Pd", "Be", "Be", "Be", "Pd", "Pd", "Pd", "Pd", "Be", "Be", "Pd", "Pd", "Pd", "Pd", "Pd", "Pd", "Pd", "Be", "Be", "Be", "Be", "Be", "Be", "Pd", "Be", "Pd", "Be", "Pd", "Be", "Pd", "Be", "Pd", "Be", "Pd", "Be", "Pd", "Be", "Pd", "Be", "Pd", "Be", "Pd", "Be", "Pd", "Be", "Pd", "Be", "Pd", "Be", "Pd", "Be", "Pd", "Be", "Pd", "Be", "Pd", "Be", "Pd", "Be"], "cartesian_positions_angstrom": [[-11.99, 4.08, -16.042], [-7.958, 1.45, -15.971], [-3.802, 1.241, -15.943], [-3.754, 3.904, -15.858], [-7.894, 3.976, -15.823], [-10.118, 2.621, -16.005], [-12.026, 1.303, -15.875], [-1.667, 2.661, -15.912], [-5.927, 5.329, -15.867], [-9.884, 5.283, -15.963], [-1.741, 5.33, -15.784], [-5.776, 2.651, -15.681], [-2.181, 3.956, -13.918], [-6.632, 3.95, -13.851], [-12.25, 3.582, -13.771], [-7.865, 0.624, -13.8], [-3.355, 1.949, -13.765], [-8.955, 3.357, -13.685], [-4.425, 4.58, -13.656], [-10.948, 0.956, -13.66], [-1.41, 2.303, -12.305], [-6.01, 0.391, -12.268], [-9.443, 5.174, -12.267], [-4.989, 2.676, -12.251], [-2.768, 0.164, -12.246], [-0.29, 0.072, -12.244], [-7.404, 2.439, -12.242], [-10.715, 2.72, -12.21], [-1.535, 2.656, -10.418], [-9.246, 5.296, -10.407], [-6.143, 0.028, -10.399], [-4.637, 2.7, -10.381], [-3.064, 0.029, -10.386], [-7.676, 2.63, -10.38], [-0.015, 5.301, -10.368], [-10.776, 2.645, -10.36], [-7.678, 4.43, -9.806], [-3.085, 1.802, -9.779], [-4.61, 4.467, -9.782], [-9.224, 1.751, -9.773], [-1.546, 4.426, -9.76], [-0.016, 1.755, -9.748], [-10.783, 4.424, -9.744], [-6.143, 1.781, -9.707], [-7.688, 4.436, -7.901], [-3.082, 1.784, -7.882], [-4.612, 4.45, -7.883], [-9.229, 1.765, -7.883], [-12.308, 1.768, -7.866], [-1.545, 4.429, -7.872], [-10.77, 4.434, -7.867], [-6.15, 1.777, -7.843], [-9.224, 3.546, -7.251], [-1.547, 0.884, -7.246], [-6.15, 3.56, -7.244], [-3.083, 3.552, -7.241], [-7.691, 0.88, -7.243], [-10.768, 0.883, -7.239], [-4.609, 0.889, -7.234], [-0.007, 3.546, -7.237], [-12.306, 3.55, -5.347], [-1.542, 0.886, -5.351], [-9.226, 3.549, -5.355], [-10.766, 0.887, -5.348], [-6.153, 3.556, -5.351], [-7.693, 0.884, -5.35], [-3.08, 3.551, -5.348], [-4.613, 0.888, -5.344], [-10.766, 4.438, -4.724], [-12.306, 1.774, -4.722], [-7.691, 4.439, -4.722], [-9.228, 1.775, -4.723], [-4.615, 4.44, -4.72], [-6.153, 1.777, -4.725], [-1.542, 4.438, -4.722], [-3.077, 1.776, -4.721], [-10.765, 4.44, -2.836], [-12.303, 1.776, -2.836], [-7.69, 4.44, -2.836], [-9.227, 1.776, -2.836], [-4.614, 4.44, -2.836], [-6.152, 1.776, -2.836], [-1.538, 4.44, -2.836], [-3.076, 1.776, -2.836], [-9.227, 5.327, -2.205], [-10.765, 2.664, -2.205], [-6.152, 5.327, -2.205], [-7.69, 2.664, -2.205], [-3.076, 5.327, -2.205], [-4.614, 2.664, -2.205], [0.0, 0.0, -2.205], [-1.538, 2.664, -2.205], [-9.227, 5.327, -0.312], [-10.765, 2.664, -0.312], [-6.152, 5.327, -0.312], [-7.69, 2.664, -0.312], [-3.076, 5.327, -0.312], [-4.614, 2.664, -0.312], [0.0, 0.0, -0.312], [-1.538, 2.664, -0.312], [-10.765, 4.44, 0.312], [-12.303, 1.776, 0.312], [-7.69, 4.44, 0.312], [-9.227, 1.776, 0.312], [-4.614, 4.44, 0.312], [-6.152, 1.776, 0.312], [-1.538, 4.44, 0.312], [-3.076, 1.776, 0.312], [-10.765, 4.44, 2.199], [-12.303, 1.776, 2.199], [-7.69, 4.44, 2.199], [-9.227, 1.776, 2.199], [-4.614, 4.44, 2.199], [-6.152, 1.776, 2.199], [-1.538, 4.44, 2.199], [-3.076, 1.776, 2.199], [-12.303, 3.552, 2.83], [-1.538, 0.888, 2.83], [-9.227, 3.552, 2.83], [-10.765, 0.888, 2.83], [-6.152, 3.552, 2.83], [-7.69, 0.888, 2.83], [-3.076, 3.552, 2.83], [-4.614, 0.888, 2.83], [-12.305, 3.556, 4.724], [-1.538, 0.895, 4.72], [-9.228, 3.559, 4.72], [-10.763, 0.894, 4.723], [-6.15, 3.559, 4.72], [-7.689, 0.895, 4.727], [-3.074, 3.556, 4.724], [-4.616, 0.894, 4.723], [-10.768, 4.444, 5.35], [-12.302, 1.778, 5.352], [-7.69, 4.443, 5.351], [-9.227, 1.788, 5.355], [-4.61, 4.444, 5.351], [-6.152, 1.788, 5.356], [-1.538, 4.451, 5.354], [-3.077, 1.778, 5.353], [-4.609, 4.449, 7.234], [-7.69, 4.451, 7.237], [-10.771, 4.449, 7.234], [-3.077, 1.78, 7.238], [-12.304, 1.781, 7.236], [-9.23, 1.799, 7.245], [-6.15, 1.799, 7.246], [-1.539, 4.458, 7.242], [-9.236, 5.347, 7.853], [-6.144, 5.346, 7.853], [-1.539, 2.678, 7.852], [-4.601, 2.679, 7.884], [-10.78, 2.678, 7.882], [-3.082, 5.336, 7.893], [-12.299, 5.336, 7.892], [-7.69, 2.68, 7.897], [-6.14, 0.041, 9.719], [-9.242, 0.042, 9.719], [-1.54, 2.693, 9.717], [-4.586, 2.686, 9.791], [-10.797, 2.686, 9.788], [-12.295, 5.336, 9.806], [-3.088, 5.336, 9.808], [-7.691, 2.699, 9.835], [-7.691, 4.532, 10.344], [-6.117, 1.796, 10.44], [-9.266, 1.798, 10.437], [-10.728, 4.459, 10.45], [-4.655, 4.46, 10.453], [-3.023, 1.791, 10.439], [-0.058, 1.79, 10.435], [-1.54, 4.442, 10.446], [-7.687, -0.001, 12.581], [-1.54, 1.519, 12.62], [-7.693, 2.793, 12.8], [-3.538, 0.2, 12.782], [-11.844, 0.197, 12.765], [-5.396, 4.164, 12.811], [-9.979, 4.155, 12.796], [-5.746, 1.507, 12.819], [-9.637, 1.501, 12.816], [-3.563, 2.747, 12.8], [-11.821, 2.751, 12.791], [-1.546, 4.179, 12.843], [-7.675, 4.142, 14.724], [-11.777, 1.482, 14.81], [-3.59, 1.484, 14.816], [-3.517, 4.144, 14.922], [-11.852, 4.143, 14.896], [-7.68, 1.466, 14.909], [-1.533, 0.227, 14.736], [-1.533, 2.769, 14.774], [-5.613, 2.838, 14.813], [-9.746, 2.84, 14.801], [-5.586, 0.13, 14.832], [-9.775, 0.12, 14.805], [-9.727, 1.486, 16.825], [-11.766, 2.817, 16.857], [-5.609, 1.491, 16.842], [-7.669, 2.833, 16.814], [-1.521, 1.49, 16.811], [-3.569, 2.813, 16.888], [-9.717, 4.157, 16.804], [-11.774, 0.159, 16.85], [-5.622, 4.156, 16.838], [-7.667, 0.138, 16.857], [-1.517, 4.155, 16.871], [-3.569, 0.165, 16.874], [-7.645, 1.494, 18.836], [-9.705, 2.827, 18.786], [-3.529, 1.49, 18.869], [-5.593, 2.832, 18.849], [-11.771, 1.491, 18.855], [-1.504, 2.816, 18.853], [-7.648, 4.149, 18.829], [-9.705, 0.172, 18.815], [-3.544, 4.158, 18.889], [-5.596, 0.173, 18.838], [-11.765, 4.157, 18.844], [-1.502, 0.147, 18.852], [-5.544, 1.51, 20.817], [-7.607, 2.798, 20.862], [-1.505, 1.458, 20.87], [-3.538, 2.867, 20.964], [-9.689, 1.522, 20.807], [-11.76, 2.795, 20.904], [-5.578, 4.191, 20.862], [-7.646, 0.16, 20.847], [-1.468, 4.128, 20.865], [-3.526, 0.104, 21.021], [-9.722, 4.166, 20.756], [-11.737, 0.195, 20.951]]}}, {"contact_face": "(100)", "contact_strains_percent": [-4.3, -5.3], "area_angstrom2": 57.4, "formula": "C63Be40Pd40Si63", "electron_barrier_eV": 1.6, "hole_barrier_eV": 1.53, "interface_energy_J_per_m2": 1.49, "rough_electron_barrier_at_the_opposite_face_eV": 2.25, "k_mesh": [6, 4, 1], "largest_force_eV_per_angstrom": 0.066, "relaxation_settled": true, "thickest_mixed_layer_angstrom": 0.0, "contact_atoms": 80, "contact_atoms_over_3.6_angstrom_from_the_semiconductors": 56, "structure_from_the_learned_potential": {"lattice_angstrom": [[0.0, 5.327, 0.0], [-10.765, -2.664, 0.0], [0.756, -2.264, 38.279]], "species": ["Be", "Be", "Be", "Be", "Be", "Be", "Be", "Be", "Pd", "Pd", "Pd", "Pd", "Pd", "Pd", "Pd", "Pd", "Be", "Be", "Be", "Be", "Be", "Be", "Be", "Be", "C", "C", "C", "C", "C", "C", "C", "Si", "Si", "Si", "Si", "Si", "Si", "Si", "C", "C", "C", "C", "C", "C", "C", "Si", "Si", "Si", "Si", "Si", "Si", "Si", "C", "C", "C", "C", "C", "C", "C", "Si", "Si", "Si", "Si", "Si", "Si", "Si", "C", "C", "C", "C", "C", "C", "C", "Si", "Si", "Si", "Si", "Si", "Si", "Si", "C", "C", "C", "C", "C", "C", "C", "Si", "Si", "Si", "Si", "Si", "Si", "Si", "C", "C", "C", "C", "C", "C", "C", "Si", "Si", "Si", "Si", "Si", "Si", "Si", "C", "C", "C", "C", "C", "C", "C", "Si", "Si", "Si", "Si", "Si", "Si", "Si", "C", "C", "C", "C", "C", "C", "C", "Si", "Si", "Si", "Si", "Si", "Si", "Si", "C", "C", "C", "C", "C", "C", "C", "Si", "Si", "Si", "Si", "Si", "Si", "Si", "Pd", "Pd", "Pd", "Pd", "Pd", "Pd", "Pd", "Pd", "Be", "Be", "Be", "Be", "Be", "Be", "Be", "Be", "Pd", "Pd", "Pd", "Pd", "Pd", "Pd", "Pd", "Pd", "Be", "Be", "Be", "Be", "Be", "Be", "Be", "Be", "Pd", "Pd", "Pd", "Pd", "Pd", "Pd", "Pd", "Pd", "Be", "Be", "Be", "Be", "Be", "Be", "Be", "Be", "Pd", "Pd", "Pd", "Pd", "Pd", "Pd", "Pd", "Pd"], "cartesian_positions_angstrom": [[-1.54, 2.731, -15.142], [-9.637, 0.062, -15.109], [-4.208, 2.726, -15.108], [-1.54, 0.053, -15.106], [-6.942, 0.054, -15.091], [-6.901, 2.718, -15.091], [-9.605, 2.718, -15.092], [-4.24, 0.054, -15.092], [-2.875, 1.399, -13.619], [-0.204, 1.4, -13.619], [-2.876, 4.044, -13.614], [-0.204, 4.044, -13.614], [-8.273, -1.281, -13.609], [-5.572, 1.383, -13.607], [-8.275, 1.375, -13.605], [-5.57, -1.289, -13.605], [-1.542, 2.72, -12.107], [-9.468, 0.038, -12.096], [-4.38, 2.701, -12.095], [-6.618, 0.049, -12.061], [-7.23, 2.713, -12.061], [-3.904, 0.075, -12.04], [-9.94, 2.738, -12.042], [-1.537, 0.14, -11.871], [-0.032, 0.005, -10.45], [-3.046, 0.005, -10.449], [-7.684, 2.659, -10.378], [-6.16, -0.005, -10.379], [-4.599, 2.65, -10.37], [-9.245, -0.014, -10.372], [-1.54, 2.648, -10.366], [-4.622, -0.912, -9.798], [-9.223, 1.751, -9.798], [-0.008, 1.777, -9.78], [-3.072, 1.777, -9.779], [-6.143, 1.766, -9.784], [-7.702, -0.897, -9.784], [-1.54, 4.393, -9.758], [-4.607, -0.885, -7.886], [-9.237, 1.779, -7.887], [-1.539, 4.44, -7.87], [-0.002, 1.768, -7.87], [-3.075, 1.768, -7.869], [-7.692, -0.888, -7.871], [-6.151, 1.775, -7.87], [-6.152, 3.552, -7.255], [-7.691, 0.888, -7.255], [-10.762, 0.882, -7.249], [-3.08, 3.546, -7.25], [-4.615, 0.886, -7.249], [-9.228, -1.777, -7.248], [-1.538, 0.888, -7.243], [-1.538, 0.885, -5.345], [-9.227, -1.778, -5.347], [-10.765, 0.886, -5.349], [-6.149, 3.554, -5.35], [-7.691, 0.89, -5.351], [-3.076, 3.55, -5.349], [-4.613, 0.886, -5.348], [-10.765, -0.89, -4.728], [-7.689, -0.887, -4.732], [-9.227, 1.775, -4.729], [-4.614, -0.888, -4.729], [-6.152, 1.776, -4.732], [-1.538, 4.437, -4.728], [-3.076, 1.773, -4.728], [-10.765, -0.888, -2.836], [-7.69, -0.888, -2.836], [-9.227, 1.776, -2.836], [-4.614, -0.888, -2.836], [-6.152, 1.776, -2.836], [-1.538, 4.44, -2.836], [-3.076, 1.776, -2.836], [-9.227, 0.0, -2.205], [-6.152, 0.0, -2.205], [-7.69, 2.664, -2.205], [-3.076, 0.0, -2.205], [-4.614, 2.664, -2.205], [0.0, 0.0, -2.205], [-1.538, 2.664, -2.205], [-9.227, 0.0, -0.312], [-6.152, 0.0, -0.312], [-7.69, 2.664, -0.312], [-3.076, 0.0, -0.312], [-4.614, 2.664, -0.312], [0.0, 0.0, -0.312], [-1.538, 2.664, -0.312], [-10.765, -0.888, 0.312], [-7.69, -0.888, 0.312], [-9.227, 1.776, 0.312], [-4.614, -0.888, 0.312], [-6.152, 1.776, 0.312], [-1.538, 4.44, 0.312], [-3.076, 1.776, 0.312], [-10.765, -0.888, 2.199], [-7.69, -0.888, 2.199], [-9.227, 1.776, 2.199], [-4.614, -0.888, 2.199], [-6.152, 1.776, 2.199], [-1.538, 4.44, 2.199], [-3.076, 1.776, 2.199], [-1.538, 0.888, 2.83], [-9.227, -1.776, 2.83], [-10.765, 0.888, 2.83], [-6.152, 3.552, 2.83], [-7.69, 0.888, 2.83], [-3.076, 3.552, 2.83], [-4.614, 0.888, 2.83], [-1.538, 0.889, 4.729], [-9.227, -1.774, 4.727], [-10.765, 0.889, 4.729], [-6.151, 3.553, 4.726], [-7.69, 0.89, 4.728], [-3.074, 3.552, 4.728], [-4.613, 0.89, 4.727], [-10.765, -0.888, 5.351], [-7.689, -0.887, 5.348], [-9.228, 1.778, 5.35], [-4.613, -0.888, 5.348], [-6.152, 1.778, 5.348], [-1.537, 4.441, 5.351], [-3.075, 1.777, 5.35], [-4.612, -0.887, 7.239], [-7.69, -0.885, 7.24], [-6.152, 1.78, 7.24], [-9.227, 1.779, 7.244], [-3.075, 1.78, 7.244], [-10.766, -0.887, 7.246], [-1.537, 4.441, 7.246], [-6.151, 0.003, 7.86], [-9.227, 0.003, 7.867], [-7.689, 2.666, 7.868], [-4.614, 2.665, 7.868], [-3.076, 0.004, 7.868], [-1.537, 2.665, 7.874], [-10.765, 2.664, 7.874], [-6.153, 0.001, 9.757], [-9.222, 0.0, 9.77], [-3.084, 0.001, 9.772], [-4.614, 2.663, 9.778], [-7.691, 2.664, 9.778], [-1.534, 2.661, 9.786], [-0.004, 5.324, 9.787], [-4.621, -0.883, 10.408], [-7.683, -0.882, 10.408], [-10.754, -0.888, 10.424], [-1.549, 4.439, 10.425], [-6.152, 1.761, 10.435], [-9.223, 1.764, 10.44], [-3.079, 1.766, 10.441], [-7.503, 1.779, 12.586], [-4.831, 1.779, 12.593], [-10.17, 1.786, 12.698], [-2.165, 1.785, 12.709], [-2.091, 4.45, 12.771], [-10.242, -0.877, 12.776], [-4.804, -0.883, 12.792], [-7.529, -0.883, 12.794], [-6.168, 0.536, 14.109], [-6.167, 3.049, 14.118], [-8.853, 0.514, 14.14], [-3.481, 0.509, 14.144], [-8.856, 3.073, 14.146], [-3.478, 3.078, 14.15], [-0.784, 3.129, 14.17], [-0.784, 0.459, 14.17], [-7.504, -0.87, 15.646], [-4.829, -0.871, 15.648], [-10.188, -0.87, 15.673], [-2.144, 4.457, 15.677], [-4.82, 1.792, 15.684], [-7.512, 1.792, 15.684], [-2.121, 1.793, 15.688], [-10.21, 1.793, 15.69], [-8.847, -2.203, 17.162], [-0.782, 0.461, 17.165], [-3.485, 0.461, 17.163], [-6.167, 0.46, 17.16], [-8.848, 0.46, 17.164], [-0.784, 3.124, 17.166], [-3.486, 3.124, 17.163], [-6.167, 3.125, 17.16], [-10.201, -0.873, 18.652], [-2.131, 1.79, 18.666], [-4.822, 1.79, 18.68], [-7.509, 1.791, 18.681], [-10.2, 1.791, 18.67], [-2.13, 4.455, 18.656], [-4.822, -0.873, 18.648], [-7.509, -0.874, 18.647], [-8.852, -2.202, 20.164], [-0.784, 0.457, 20.16], [-3.48, 0.453, 20.163], [-6.167, 0.452, 20.168], [-8.852, 0.456, 20.158], [-0.784, 3.125, 20.153], [-3.48, 3.128, 20.158], [-6.165, 3.129, 20.168], [-10.201, -0.872, 21.646], [-2.13, 1.792, 21.647], [-4.82, 1.788, 21.664], [-7.511, 1.787, 21.667], [-10.202, 1.788, 21.659], [-2.131, 4.451, 21.658], [-4.821, -0.877, 21.667], [-7.511, -0.875, 21.663]]}, "structure_relaxed_in_r2scan": {"lattice_angstrom": [[0.0, 5.327, 0.0], [-10.765, -2.664, 0.0], [0.759, -2.262, 38.251]], "species": ["Be", "Be", "Be", "Be", "Be", "Be", "Be", "Be", "Pd", "Pd", "Pd", "Pd", "Pd", "Pd", "Pd", "Pd", "Be", "Be", "Be", "Be", "Be", "Be", "Be", "Be", "C", "C", "C", "C", "C", "C", "C", "Si", "Si", "Si", "Si", "Si", "Si", "Si", "C", "C", "C", "C", "C", "C", "C", "Si", "Si", "Si", "Si", "Si", "Si", "Si", "C", "C", "C", "C", "C", "C", "C", "Si", "Si", "Si", "Si", "Si", "Si", "Si", "C", "C", "C", "C", "C", "C", "C", "Si", "Si", "Si", "Si", "Si", "Si", "Si", "C", "C", "C", "C", "C", "C", "C", "Si", "Si", "Si", "Si", "Si", "Si", "Si", "C", "C", "C", "C", "C", "C", "C", "Si", "Si", "Si", "Si", "Si", "Si", "Si", "C", "C", "C", "C", "C", "C", "C", "Si", "Si", "Si", "Si", "Si", "Si", "Si", "C", "C", "C", "C", "C", "C", "C", "Si", "Si", "Si", "Si", "Si", "Si", "Si", "C", "C", "C", "C", "C", "C", "C", "Si", "Si", "Si", "Si", "Si", "Si", "Si", "Pd", "Pd", "Pd", "Pd", "Pd", "Pd", "Pd", "Pd", "Be", "Be", "Be", "Be", "Be", "Be", "Be", "Be", "Pd", "Pd", "Pd", "Pd", "Pd", "Pd", "Pd", "Pd", "Be", "Be", "Be", "Be", "Be", "Be", "Be", "Be", "Pd", "Pd", "Pd", "Pd", "Pd", "Pd", "Pd", "Pd", "Be", "Be", "Be", "Be", "Be", "Be", "Be", "Be", "Pd", "Pd", "Pd", "Pd", "Pd", "Pd", "Pd", "Pd"], "cartesian_positions_angstrom": [[-1.542, 2.736, -15.112], [-9.644, 0.061, -15.081], [-4.206, 2.733, -15.08], [-1.54, 0.049, -15.082], [-6.946, 0.048, -15.075], [-6.901, 2.723, -15.074], [-9.603, 2.72, -15.074], [-4.242, 0.047, -15.074], [-2.875, 1.396, -13.614], [-0.207, 1.395, -13.614], [-2.879, 4.05, -13.605], [-0.203, 4.049, -13.606], [-8.276, -1.28, -13.617], [-5.57, 1.383, -13.617], [-8.273, 1.379, -13.611], [-5.574, -1.284, -13.611], [-1.538, 2.727, -12.097], [-9.452, 0.036, -12.084], [-4.39, 2.709, -12.085], [-6.609, 0.046, -12.047], [-7.234, 2.724, -12.049], [-3.918, 0.076, -12.011], [-9.929, 2.748, -12.013], [-1.541, 0.171, -11.789], [-0.037, 0.006, -10.456], [-3.038, 0.007, -10.456], [-7.686, 2.658, -10.38], [-6.154, -0.005, -10.38], [-4.6, 2.647, -10.373], [-9.242, -0.016, -10.373], [-1.538, 2.643, -10.37], [-4.622, -0.917, -9.788], [-9.219, 1.747, -9.789], [-0.003, 1.781, -9.765], [-3.073, 1.781, -9.765], [-6.143, 1.765, -9.773], [-7.699, -0.898, -9.774], [-1.538, 4.382, -9.744], [-4.604, -0.884, -7.888], [-9.237, 1.78, -7.888], [-1.538, 4.441, -7.872], [-0.002, 1.767, -7.869], [-3.075, 1.768, -7.869], [-7.691, -0.887, -7.872], [-6.149, 1.776, -7.872], [-6.152, 3.553, -7.254], [-7.69, 0.89, -7.254], [-10.762, 0.882, -7.247], [-3.079, 3.546, -7.247], [-4.615, 0.888, -7.246], [-9.226, -1.776, -7.247], [-1.539, 0.89, -7.24], [-1.538, 0.886, -5.346], [-9.227, -1.778, -5.349], [-10.765, 0.887, -5.35], [-6.149, 3.553, -5.353], [-7.693, 0.889, -5.353], [-3.076, 3.55, -5.35], [-4.615, 0.885, -5.348], [-10.764, -0.89, -4.727], [-7.689, -0.887, -4.73], [-9.227, 1.776, -4.727], [-4.615, -0.888, -4.727], [-6.153, 1.776, -4.73], [-1.538, 4.438, -4.727], [-3.078, 1.774, -4.727], [-10.765, -0.888, -2.836], [-7.69, -0.888, -2.836], [-9.227, 1.776, -2.836], [-4.614, -0.888, -2.836], [-6.152, 1.776, -2.836], [-1.538, 4.44, -2.836], [-3.076, 1.776, -2.836], [-9.227, 0.0, -2.205], [-6.152, 0.0, -2.205], [-7.69, 2.664, -2.205], [-3.076, 0.0, -2.205], [-4.614, 2.664, -2.205], [0.0, 0.0, -2.205], [-1.538, 2.664, -2.205], [-9.227, 0.0, -0.312], [-6.152, 0.0, -0.312], [-7.69, 2.664, -0.312], [-3.076, 0.0, -0.312], [-4.614, 2.664, -0.312], [0.0, 0.0, -0.312], [-1.538, 2.664, -0.312], [-10.765, -0.888, 0.312], [-7.69, -0.888, 0.312], [-9.227, 1.776, 0.312], [-4.614, -0.888, 0.312], [-6.152, 1.776, 0.312], [-1.538, 4.44, 0.312], [-3.076, 1.776, 0.312], [-10.765, -0.888, 2.199], [-7.69, -0.888, 2.199], [-9.227, 1.776, 2.199], [-4.614, -0.888, 2.199], [-6.152, 1.776, 2.199], [-1.538, 4.44, 2.199], [-3.076, 1.776, 2.199], [-1.538, 0.888, 2.83], [-9.227, -1.776, 2.83], [-10.765, 0.888, 2.83], [-6.152, 3.552, 2.83], [-7.69, 0.888, 2.83], [-3.076, 3.552, 2.83], [-4.614, 0.888, 2.83], [-1.538, 0.887, 4.73], [-9.228, -1.777, 4.728], [-10.765, 0.888, 4.73], [-6.152, 3.552, 4.727], [-7.689, 0.888, 4.73], [-3.075, 3.551, 4.728], [-4.614, 0.888, 4.73], [-10.766, -0.889, 5.35], [-7.69, -0.89, 5.348], [-9.228, 1.776, 5.351], [-4.613, -0.89, 5.348], [-6.152, 1.777, 5.35], [-1.538, 4.438, 5.35], [-3.075, 1.776, 5.351], [-4.614, -0.891, 7.241], [-7.691, -0.891, 7.241], [-6.152, 1.776, 7.246], [-9.229, 1.776, 7.247], [-3.075, 1.775, 7.246], [-10.766, -0.89, 7.244], [-1.538, 4.439, 7.245], [-6.152, -0.002, 7.865], [-9.228, -0.001, 7.869], [-7.691, 2.663, 7.872], [-4.613, 2.662, 7.872], [-3.077, -0.001, 7.87], [-1.537, 2.664, 7.874], [-10.767, 2.664, 7.876], [-6.154, 0.0, 9.759], [-9.226, 0.003, 9.767], [-3.081, 0.002, 9.77], [-4.614, 2.67, 9.785], [-7.693, 2.67, 9.786], [-1.536, 2.668, 9.781], [-0.006, 5.333, 9.785], [-4.619, -0.876, 10.418], [-7.689, -0.875, 10.417], [-10.763, -0.882, 10.43], [-1.544, 4.442, 10.431], [-6.154, 1.76, 10.421], [-9.23, 1.767, 10.429], [-3.078, 1.769, 10.429], [-7.504, 1.783, 12.572], [-4.83, 1.782, 12.578], [-10.171, 1.784, 12.683], [-2.161, 1.783, 12.691], [-2.092, 4.446, 12.771], [-10.236, -0.879, 12.774], [-4.803, -0.882, 12.796], [-7.522, -0.88, 12.795], [-6.164, 0.565, 14.085], [-6.166, 3.029, 14.109], [-8.845, 0.532, 14.115], [-3.483, 0.529, 14.117], [-8.855, 3.06, 14.13], [-3.477, 3.061, 14.135], [-0.778, 3.126, 14.15], [-0.787, 0.461, 14.148], [-7.505, -0.866, 15.652], [-4.826, -0.867, 15.652], [-10.191, -0.868, 15.678], [-2.139, 4.459, 15.675], [-4.82, 1.795, 15.692], [-7.51, 1.797, 15.691], [-2.124, 1.794, 15.692], [-10.206, 1.796, 15.689], [-8.842, -2.198, 17.149], [-0.779, 0.461, 17.148], [-3.484, 0.456, 17.147], [-6.17, 0.455, 17.147], [-8.851, 0.458, 17.148], [-0.785, 3.126, 17.148], [-3.484, 3.131, 17.148], [-6.162, 3.133, 17.148], [-10.202, -0.872, 18.649], [-2.131, 1.791, 18.658], [-4.822, 1.792, 18.67], [-7.509, 1.793, 18.671], [-10.2, 1.794, 18.661], [-2.128, 4.458, 18.65], [-4.82, -0.87, 18.646], [-7.51, -0.872, 18.646], [-8.854, -2.199, 20.164], [-0.782, 0.459, 20.162], [-3.476, 0.452, 20.164], [-6.166, 0.452, 20.166], [-8.85, 0.456, 20.153], [-0.783, 3.126, 20.147], [-3.48, 3.132, 20.152], [-6.165, 3.132, 20.164], [-10.198, -0.867, 21.638], [-2.126, 1.795, 21.635], [-4.818, 1.791, 21.646], [-7.513, 1.791, 21.649], [-10.206, 1.792, 21.648], [-2.132, 4.453, 21.652], [-4.82, -0.875, 21.656], [-7.509, -0.872, 21.652]]}}, {"contact_face": "(111)", "contact_strains_percent": [2.3, 2.3], "area_angstrom2": 57.4, "formula": "C63Be28Pd32Si70", "electron_barrier_eV": 1.36, "hole_barrier_eV": 1.78, "interface_energy_J_per_m2": 1.96, "rough_electron_barrier_at_the_opposite_face_eV": 1.34, "k_mesh": [4, 4, 1], "largest_force_eV_per_angstrom": 0.096, "relaxation_settled": true, "thickest_mixed_layer_angstrom": 0.0, "contact_atoms": 60, "contact_atoms_over_3.6_angstrom_from_the_semiconductors": 37, "structure_from_the_learned_potential": {"lattice_angstrom": [[-1.538, 7.991, 0.0], [-6.152, -5.327, 0.0], [1.56, 3.535, 37.219]], "species": ["Pd", "Pd", "Pd", "Pd", "Be", "Be", "Be", "Be", "Pd", "Pd", "Pd", "Pd", "Be", "Be", "Be", "Be", "Pd", "Pd", "Pd", "Pd", "Si", "Si", "Si", "Si", "Si", "Si", "Si", "C", "C", "C", "C", "C", "C", "C", "Si", "Si", "Si", "Si", "Si", "Si", "Si", "C", "C", "C", "C", "C", "C", "C", "Si", "Si", "Si", "Si", "Si", "Si", "Si", "C", "C", "C", "C", "C", "C", "C", "Si", "Si", "Si", "Si", "Si", "Si", "Si", "C", "C", "C", "C", "C", "C", "C", "Si", "Si", "Si", "Si", "Si", "Si", "Si", "C", "C", "C", "C", "C", "C", "C", "Si", "Si", "Si", "Si", "Si", "Si", "Si", "C", "C", "C", "C", "C", "C", "C", "Si", "Si", "Si", "Si", "Si", "Si", "Si", "C", "C", "C", "C", "C", "C", "C", "Si", "Si", "Si", "Si", "Si", "Si", "Si", "C", "C", "C", "C", "C", "C", "C", "Si", "Si", "Si", "Si", "Si", "Si", "Si", "C", "C", "C", "C", "C", "C", "C", "Si", "Si", "Si", "Si", "Si", "Si", "Si", "Pd", "Pd", "Pd", "Pd", "Be", "Be", "Be", "Be", "Pd", "Pd", "Pd", "Pd", "Be", "Be", "Be", "Be", "Pd", "Pd", "Pd", "Pd", "Be", "Be", "Be", "Be", "Pd", "Pd", "Pd", "Pd", "Be", "Be", "Be", "Be", "Pd", "Pd", "Pd", "Pd", "Be", "Be", "Be", "Be"], "cartesian_positions_angstrom": [[-4.61, 3.51, -16.98], [-0.803, 2.223, -16.991], [-3.825, -0.426, -16.989], [-1.541, 6.207, -16.968], [-3.838, 5.752, -16.153], [-6.149, -0.881, -16.166], [-6.941, 3.097, -16.153], [-3.077, 1.768, -16.135], [-4.617, -2.668, -15.566], [-2.332, 4.041, -15.334], [-1.485, -0.013, -15.334], [-5.42, 1.278, -15.331], [-1.54, 6.208, -14.598], [-0.853, 2.125, -14.617], [-4.498, 3.517, -14.606], [-3.884, -0.339, -14.611], [-2.677, -2.149, -13.724], [-6.042, -1.247, -13.728], [-6.673, 3.386, -13.724], [-3.077, 1.77, -13.709], [-4.619, -2.665, -12.409], [-1.683, 3.123, -12.333], [-2.603, -0.115, -12.335], [-4.945, 2.306, -12.334], [-2.675, 5.264, -12.128], [-1.79, 7.676, -12.125], [-6.298, 0.373, -12.129], [-4.617, -2.666, -10.497], [-3.055, -0.027, -10.453], [-1.529, 2.692, -10.452], [-4.647, 2.654, -10.452], [-3.06, 5.331, -10.298], [-6.166, 0.01, -10.298], [-1.543, 7.971, -10.296], [-3.077, 1.773, -9.854], [-4.622, 4.428, -9.82], [-6.158, -3.543, -9.817], [-4.603, -0.891, -9.818], [-6.152, 1.784, -9.691], [-1.55, -0.895, -9.691], [-1.53, 4.431, -9.691], [-3.078, 1.774, -7.933], [-4.627, 4.431, -7.911], [-6.151, -3.539, -7.909], [-4.603, -0.898, -7.91], [-1.545, -0.887, -7.83], [-6.147, 1.777, -7.831], [-1.537, 4.431, -7.831], [-4.601, 0.879, -7.253], [-1.54, 0.901, -7.254], [-3.088, 3.542, -7.254], [-6.157, 3.559, -7.241], [-6.141, -1.778, -7.24], [-3.082, -1.788, -7.241], [-1.538, 6.214, -7.212], [-1.537, 0.896, -5.358], [-3.083, 3.547, -5.358], [-6.146, -1.776, -5.349], [-1.538, 6.215, -5.334], [-3.078, -1.782, -5.35], [-4.606, 0.883, -5.357], [-6.154, 3.555, -5.35], [-6.152, -3.55, -4.722], [-1.54, 4.435, -4.725], [-4.611, -0.89, -4.722], [-6.147, 1.775, -4.725], [-1.54, -0.885, -4.725], [-3.075, 1.775, -4.724], [-4.616, 4.437, -4.722], [-6.152, -3.552, -2.836], [-1.538, 4.44, -2.836], [-4.614, -0.888, -2.836], [-6.152, 1.776, -2.836], [-1.538, -0.888, -2.836], [-3.076, 1.776, -2.836], [-4.614, 4.44, -2.836], [-4.614, -2.664, -2.205], [-6.152, 0.0, -2.205], [-3.076, 0.0, -2.205], [-4.614, 2.664, -2.205], [0.0, 0.0, -2.205], [-1.538, 2.664, -2.205], [-3.076, 5.327, -2.205], [-4.614, -2.664, -0.312], [-6.152, 0.0, -0.312], [-3.076, 0.0, -0.312], [-4.614, 2.664, -0.312], [0.0, 0.0, -0.312], [-1.538, 2.664, -0.312], [-3.076, 5.327, -0.312], [-6.152, -3.552, 0.312], [-1.538, 4.44, 0.312], [-4.614, -0.888, 0.312], [-6.152, 1.776, 0.312], [-1.538, -0.888, 0.312], [-3.076, 1.776, 0.312], [-4.614, 4.44, 0.312], [-6.152, -3.552, 2.199], [-1.538, 4.44, 2.199], [-4.614, -0.888, 2.199], [-6.152, 1.776, 2.199], [-1.538, -0.888, 2.199], [-3.076, 1.776, 2.199], [-4.614, 4.44, 2.199], [-1.538, 0.888, 2.83], [-3.076, 3.552, 2.83], [-6.152, -1.776, 2.83], [-1.538, 6.215, 2.83], [-3.076, -1.776, 2.83], [-4.614, 0.888, 2.83], [-6.152, 3.552, 2.83], [-1.536, 0.887, 4.73], [-3.075, 3.55, 4.729], [-6.151, -1.774, 4.729], [-1.541, 6.217, 4.73], [-3.074, -1.772, 4.73], [-4.617, 0.891, 4.729], [-6.148, 3.555, 4.729], [-6.15, -3.551, 5.346], [-1.54, 4.441, 5.347], [-4.613, -0.885, 5.347], [-6.157, 1.78, 5.348], [-1.538, -0.886, 5.356], [-3.076, 1.771, 5.347], [-4.608, 4.444, 5.348], [-4.615, -0.885, 7.24], [-1.538, 4.439, 7.241], [-6.149, -3.549, 7.241], [-3.076, 1.764, 7.243], [-6.162, 1.784, 7.244], [-4.601, 4.447, 7.244], [-1.537, -0.886, 7.262], [-4.614, 2.665, 7.841], [-4.611, -2.66, 7.856], [-1.536, 2.662, 7.856], [-6.154, 0.001, 7.857], [-3.081, -0.013, 7.885], [-0.01, 0.014, 7.886], [-3.06, 5.332, 7.887], [-4.615, 2.665, 9.74], [-4.603, -2.658, 9.748], [-1.541, 2.657, 9.747], [-6.161, 0.007, 9.749], [-3.094, -0.029, 9.812], [-0.02, 0.032, 9.816], [-3.043, 5.332, 9.818], [-3.08, 1.792, 10.342], [-6.138, 1.772, 10.345], [-4.626, 4.43, 10.346], [-6.132, -3.49, 10.465], [-4.674, -0.899, 10.466], [-1.499, 4.395, 10.47], [-1.539, -0.883, 10.515], [-3.146, 0.641, 12.373], [-6.146, -1.79, 12.37], [-3.59, 4.898, 12.389], [-7.051, 2.39, 12.398], [-4.444, -3.513, 12.964], [-5.495, 0.535, 12.967], [-2.323, 2.921, 12.969], [-1.523, -0.91, 13.125], [-4.595, 2.642, 13.772], [-3.842, -1.425, 13.93], [-0.812, 1.358, 13.933], [-1.454, 5.336, 13.936], [-3.872, 4.858, 14.691], [-3.046, 0.907, 14.668], [-6.878, 2.162, 14.699], [-6.135, -1.8, 14.735], [-4.615, -3.619, 15.464], [-5.318, 0.43, 15.461], [-2.32, 3.127, 15.463], [-1.524, -0.91, 15.484], [-0.767, 1.32, 16.253], [-3.831, -1.379, 16.253], [-1.505, 5.318, 16.256], [-4.6, 2.644, 16.189], [-3.833, 4.864, 17.074], [-6.903, 2.19, 17.074], [-3.053, 0.873, 17.051], [-6.135, -1.795, 17.075], [-1.521, -0.909, 17.864], [-4.596, -3.572, 17.845], [-2.293, 3.083, 17.844], [-5.365, 0.421, 17.841], [-4.6, 2.647, 18.645], [-1.521, 5.305, 18.657], [-3.828, -1.358, 18.658], [-0.744, 1.309, 18.658], [-3.831, 4.851, 19.498], [-6.908, 2.2, 19.498], [-3.058, 0.869, 19.386], [-6.126, -1.797, 19.504]]}, "structure_relaxed_in_r2scan": {"lattice_angstrom": [[-1.538, 7.991, 0.0], [-6.152, -5.327, 0.0], [1.545, 3.495, 37.164]], "species": ["Pd", "Pd", "Pd", "Pd", "Be", "Be", "Be", "Be", "Pd", "Pd", "Pd", "Pd", "Be", "Be", "Be", "Be", "Pd", "Pd", "Pd", "Pd", "Si", "Si", "Si", "Si", "Si", "Si", "Si", "C", "C", "C", "C", "C", "C", "C", "Si", "Si", "Si", "Si", "Si", "Si", "Si", "C", "C", "C", "C", "C", "C", "C", "Si", "Si", "Si", "Si", "Si", "Si", "Si", "C", "C", "C", "C", "C", "C", "C", "Si", "Si", "Si", "Si", "Si", "Si", "Si", "C", "C", "C", "C", "C", "C", "C", "Si", "Si", "Si", "Si", "Si", "Si", "Si", "C", "C", "C", "C", "C", "C", "C", "Si", "Si", "Si", "Si", "Si", "Si", "Si", "C", "C", "C", "C", "C", "C", "C", "Si", "Si", "Si", "Si", "Si", "Si", "Si", "C", "C", "C", "C", "C", "C", "C", "Si", "Si", "Si", "Si", "Si", "Si", "Si", "C", "C", "C", "C", "C", "C", "C", "Si", "Si", "Si", "Si", "Si", "Si", "Si", "C", "C", "C", "C", "C", "C", "C", "Si", "Si", "Si", "Si", "Si", "Si", "Si", "Pd", "Pd", "Pd", "Pd", "Be", "Be", "Be", "Be", "Pd", "Pd", "Pd", "Pd", "Be", "Be", "Be", "Be", "Pd", "Pd", "Pd", "Pd", "Be", "Be", "Be", "Be", "Pd", "Pd", "Pd", "Pd", "Be", "Be", "Be", "Be", "Pd", "Pd", "Pd", "Pd", "Be", "Be", "Be", "Be"], "cartesian_positions_angstrom": [[-4.594, 3.513, -16.944], [-0.802, 2.237, -16.957], [-3.819, -0.394, -16.949], [-1.536, 6.21, -16.96], [-3.816, 5.759, -16.15], [-6.142, -0.853, -16.151], [-6.948, 3.088, -16.134], [-3.072, 1.784, -16.131], [-4.609, -2.657, -15.587], [-2.328, 4.037, -15.316], [-1.485, -0.005, -15.313], [-5.422, 1.278, -15.298], [-1.558, 6.216, -14.615], [-0.867, 2.116, -14.551], [-4.494, 3.497, -14.542], [-3.883, -0.348, -14.548], [-2.665, -2.171, -13.758], [-6.027, -1.253, -13.748], [-6.683, 3.398, -13.755], [-3.082, 1.765, -13.719], [-4.603, -2.667, -12.436], [-1.69, 3.154, -12.335], [-2.584, -0.131, -12.334], [-4.975, 2.289, -12.334], [-2.698, 5.278, -12.12], [-1.775, 7.689, -12.13], [-6.294, 0.346, -12.124], [-4.615, -2.667, -10.513], [-3.053, -0.029, -10.451], [-1.533, 2.692, -10.454], [-4.65, 2.648, -10.45], [-3.061, 5.336, -10.288], [-6.174, 0.003, -10.29], [-1.538, 7.965, -10.294], [-3.079, 1.771, -9.856], [-4.625, 4.428, -9.826], [-6.156, -3.546, -9.829], [-4.606, -0.896, -9.826], [-6.151, 1.779, -9.69], [-1.548, -0.891, -9.689], [-1.536, 4.428, -9.689], [-3.078, 1.773, -7.928], [-4.628, 4.433, -7.908], [-6.151, -3.54, -7.91], [-4.605, -0.899, -7.907], [-1.545, -0.886, -7.827], [-6.147, 1.776, -7.828], [-1.541, 4.43, -7.827], [-4.602, 0.878, -7.258], [-1.539, 0.902, -7.258], [-3.092, 3.542, -7.257], [-6.158, 3.56, -7.247], [-6.142, -1.779, -7.246], [-3.084, -1.786, -7.246], [-1.54, 6.213, -7.217], [-1.538, 0.896, -5.356], [-3.086, 3.546, -5.355], [-6.147, -1.777, -5.349], [-1.539, 6.214, -5.333], [-3.079, -1.782, -5.348], [-4.606, 0.881, -5.356], [-6.156, 3.555, -5.349], [-6.152, -3.549, -4.725], [-1.54, 4.434, -4.728], [-4.612, -0.891, -4.725], [-6.148, 1.775, -4.728], [-1.541, -0.885, -4.728], [-3.076, 1.774, -4.727], [-4.618, 4.437, -4.725], [-6.152, -3.552, -2.836], [-1.538, 4.44, -2.836], [-4.614, -0.888, -2.836], [-6.152, 1.776, -2.836], [-1.538, -0.888, -2.836], [-3.076, 1.776, -2.836], [-4.614, 4.44, -2.836], [-4.614, -2.664, -2.205], [-6.152, 0.0, -2.205], [-3.076, 0.0, -2.205], [-4.614, 2.664, -2.205], [0.0, 0.0, -2.205], [-1.538, 2.664, -2.205], [-3.076, 5.327, -2.205], [-4.614, -2.664, -0.312], [-6.152, 0.0, -0.312], [-3.076, 0.0, -0.312], [-4.614, 2.664, -0.312], [0.0, 0.0, -0.312], [-1.538, 2.664, -0.312], [-3.076, 5.327, -0.312], [-6.152, -3.552, 0.312], [-1.538, 4.44, 0.312], [-4.614, -0.888, 0.312], [-6.152, 1.776, 0.312], [-1.538, -0.888, 0.312], [-3.076, 1.776, 0.312], [-4.614, 4.44, 0.312], [-6.152, -3.552, 2.199], [-1.538, 4.44, 2.199], [-4.614, -0.888, 2.199], [-6.152, 1.776, 2.199], [-1.538, -0.888, 2.199], [-3.076, 1.776, 2.199], [-4.614, 4.44, 2.199], [-1.538, 0.888, 2.83], [-3.076, 3.552, 2.83], [-6.152, -1.776, 2.83], [-1.538, 6.215, 2.83], [-3.076, -1.776, 2.83], [-4.614, 0.888, 2.83], [-6.152, 3.552, 2.83], [-1.537, 0.885, 4.726], [-3.075, 3.548, 4.724], [-6.152, -1.777, 4.724], [-1.54, 6.214, 4.726], [-3.075, -1.774, 4.725], [-4.618, 0.889, 4.724], [-6.15, 3.554, 4.724], [-6.151, -3.553, 5.352], [-1.539, 4.437, 5.352], [-4.615, -0.887, 5.35], [-6.157, 1.779, 5.352], [-1.538, -0.89, 5.36], [-3.076, 1.769, 5.351], [-4.608, 4.441, 5.351], [-4.619, -0.889, 7.236], [-1.538, 4.435, 7.24], [-6.15, -3.55, 7.241], [-3.077, 1.763, 7.238], [-6.163, 1.783, 7.239], [-4.604, 4.443, 7.238], [-1.539, -0.89, 7.257], [-4.614, 2.663, 7.855], [-4.61, -2.664, 7.868], [-1.54, 2.658, 7.871], [-6.156, 0.003, 7.867], [-3.085, -0.016, 7.886], [-0.011, 0.011, 7.891], [-3.062, 5.325, 7.89], [-4.613, 2.663, 9.738], [-4.601, -2.662, 9.752], [-1.542, 2.65, 9.758], [-6.162, 0.013, 9.752], [-3.1, -0.031, 9.799], [-0.022, 0.028, 9.811], [-3.044, 5.322, 9.809], [-3.08, 1.792, 10.368], [-6.134, 1.772, 10.364], [-4.633, 4.424, 10.369], [-6.13, -3.499, 10.478], [-4.675, -0.899, 10.471], [-1.499, 4.396, 10.472], [-1.549, -0.89, 10.495], [-3.144, 0.686, 12.414], [-6.141, -1.777, 12.361], [-3.627, 4.932, 12.409], [-7.016, 2.395, 12.421], [-4.442, -3.487, 12.95], [-5.495, 0.536, 12.962], [-2.316, 2.948, 12.967], [-1.507, -0.872, 13.076], [-4.587, 2.667, 13.774], [-3.844, -1.406, 13.921], [-0.796, 1.374, 13.927], [-1.46, 5.332, 13.91], [-3.88, 4.858, 14.693], [-3.027, 0.938, 14.666], [-6.884, 2.152, 14.685], [-6.12, -1.776, 14.72], [-4.608, -3.617, 15.464], [-5.323, 0.46, 15.445], [-2.312, 3.133, 15.466], [-1.517, -0.914, 15.452], [-0.777, 1.312, 16.229], [-3.833, -1.394, 16.222], [-1.494, 5.331, 16.218], [-4.58, 2.66, 16.171], [-3.822, 4.873, 17.068], [-6.912, 2.192, 17.063], [-3.056, 0.846, 17.02], [-6.119, -1.78, 17.058], [-1.511, -0.89, 17.859], [-4.59, -3.566, 17.826], [-2.299, 3.05, 17.843], [-5.364, 0.418, 17.841], [-4.6, 2.629, 18.613], [-1.527, 5.287, 18.617], [-3.822, -1.371, 18.644], [-0.754, 1.319, 18.631], [-3.825, 4.828, 19.487], [-6.931, 2.164, 19.474], [-3.053, 0.861, 19.338], [-6.127, -1.798, 19.486]]}}], "notes_on_the_results": {"notes": ["the search could add or remove atoms at the chemical potentials given, as if from a reservoir, and the interface energy includes what that gained; had the two crystals been their only source, with pure elements left over, the same cells would give 2.21 J/m², or less if those elements reacted in turn"]}, "run_times": ["structure search with the learned potential PET-MAD, 6 runs (113 to 242 atoms): 669 to 1,336 s each on 16 vCPUs (AMD EPYC, Intel Xeon).", "r²SCAN relaxation in our DFT code, 4 runs (193 to 242 atoms): 97 to 1,154 s each on 16 vCPUs (AMD EPYC, Intel Xeon).", "r²SCAN single point in our DFT code (242 atoms): 861 s on 16 vCPUs (AMD EPYC).", "r²SCAN single point in our DFT code, 3 runs (193 to 232 atoms): 160 to 313 s each on 16 vCPUs (AMD EPYC, Intel Xeon)."]}